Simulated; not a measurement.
{"formula": "CdAsP", "space_group": "I2_12_12_1", "property": "quasiparticle band gap", "method": {"name": "G₀W₀ from r²SCAN, without phonons or spin–orbit coupling, but for the values that name the coupling", "program": "dft", "known_error": "In our tests on 44 semiconductors without heavy atoms, none an oxide, G₀W₀ from r²SCAN missed the measured band gap by 0.15 eV on average, and was more often too wide."}, "notes": ["For the gap with spin–orbit coupling, each band edge is moved as the coupling moves it in r²SCAN.", "The DFT code gives the quasiparticle levels, and our own scripts extrapolate them in plane waves and k-points and interpolate them onto a denser mesh of k-points.", "Coordinates of k are in the reciprocal axes of the conventional cell."], "structure": {"cell": {"a": 4.594, "b": 7.627, "c": 8.175}, "sites": [["Cd", "4a", 0.1351, 0, 0.25], ["As", "4b", 0.25, 0.5579, 0], ["P", "4c", 0, 0.25, 0.6711]], "relaxed_in": "r²SCAN", "starting_structure": "a calculated one from the Materials Project"}, "values": {"band_gap_eV": 1.17, "gap_type": "indirect", "valence_top_at": "zone-boundary point k = (0, 0, 1)", "conduction_bottom_at": "Γ", "least_direct_gap_eV": 1.77, "least_direct_gap_at": "zone-boundary point k = (0, 0, 1)", "numerical_error_eV": 0.05, "quasiparticle_weight_at_valence_top": 0.77, "quasiparticle_weight_at_conduction_bottom": 0.79, "gap_between_the_same_states_in_r²SCAN_eV": 0.83, "gap_between_the_same_states_with_bare_exchange_eV": 5.6, "band_gap_with_spin_orbit_eV": 1.17, "least_direct_gap_with_spin_orbit_eV": 1.77}, "ground_state": {"method": "r²SCAN", "program": "dft", "energy_above_hull_meV_per_atom": 30, "band_gap_eV": 0.83, "magnetic_order": "none"}, "notes_on_the_results": {"notes": ["On 108 k-points, with the screening and the empty bands cut off at 100 eV, G₀W₀'s gap is an unconverged 1.12 eV. Extrapolating the mesh, from 48 and 108 points, changes that by 0.00 eV. Extrapolating the basis, by runs with harder PAW files and cutoffs of up to 260 eV on a coarser mesh, and by a remainder that is fitted to higher cutoffs in small cells, changes it by +0.04 eV. The numerical error is about ±0.05 eV, mostly from the basis.", "Spin–orbit coupling changes r²SCAN's gap by under 0.02 eV."]}, "run_times": {"this_property": ["G₀W₀@r²SCAN quasiparticle energies with their ground state, 5 runs (6 atoms): from 7 s (4 k-points, 365 bands, 100 eV screening cutoff) to 28 s (48 k-points, 365 bands, 100 eV screening cutoff) on 4 vCPUs (AMD EPYC), summing to 83 s.", "G₀W₀@r²SCAN quasiparticle energies with their ground state (6 atoms, 108 k-points, 365 bands, 100 eV screening cutoff): 27 s on 16 vCPUs (AMD EPYC).", "r²SCAN single point with band energies, 2 runs (6 atoms, 160 k-points): 12 s (bands at 1 k-point) and 14 s (bands at 28 k-points) on 4 vCPUs (AMD EPYC).", "r²SCAN+SOC single point with band energies (6 atoms, 96 k-points, with a search for the band edges over many further k-points): 11 s on 16 vCPUs (AMD EPYC).", "Together these used 17 vCPU-minutes."]}}